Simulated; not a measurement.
{"title": "In(CH₃)₃(g) → In(CH₃)₂* + CH₃*, at whichever two nearby dimer atoms give the lowest path (bare Ge and bare Ge) on Ge(001)-2×1", "sort": "dissociative adsorption", "process": "epitaxy on Ge from the vapour, or its doping, pretreatment or contamination", "equation": "In(CH₃)₃(g) → In(CH₃)₂* + CH₃*", "surface": "Ge(001)-2×1: rows of dimers, eight to a cell. It is clean. The site is whichever two nearby dimer atoms give the lowest path (Ge and Ge), which are bare. In the equation, * marks a group on the surface.", "molecules": ["trimethylindium"], "series": [{"series": "dissociative adsorption, as the reaction changes (crystal: Ge; face: (001)-2×1; cover of the other sites: none; at whichever two nearby dimer atoms give the lowest path (bare Ge and bare Ge))", "what_changes": "the reaction", "here": "In(CH₃)₃(g) → In(CH₃)₂* + CH₃*"}, {"series": "dissociative adsorption, as the crystal changes (reaction: In(CH₃)₃(g) → In(CH₃)₂* + CH₃*; face: (001)-2×1; cover of the other sites: none; site: whichever two nearby dimer atoms give the lowest path)", "what_changes": "the crystal", "here": "Ge, at whichever two nearby dimer atoms give the lowest path (bare Ge and bare Ge)"}], "method": {"slab": "The slab has 7 atomic layers, and was built at the bulk's r²SCAN+rVV10 lattice constants. Its lowest two layers are held, as is the underside's ending of H. The top's reconstruction and cover were chosen, and weren't tested against others. For this record DFT relaxed all but the 64 held atoms of the slab's 144 (Ge₁₁₂H₃₂), in a periodic cell of 16.00 by 16.00 Å at 90° (2.56 nm²) that is 27.5 Å high.", "dft": "Plane-wave PAW DFT in our DFT code, with a cutoff of 510 eV (around which the plane waves fade out), the single k-point (0.25, 0.25), Gaussian smearing of 0.02 eV and a dipole correction. Each gas is one molecule in a box, at the same cutoff. Structures were converged on r²SCAN+rVV10's own forces, to 0.03 eV/Å unless a doubt says otherwise, by our optimiser, in which a learned potential only chooses the next point. Each energy is then a single point with a search for lower electronic states, magnetic ones included. The values in HSE06-D3(BJ), rev-vdW-DF2 and RPBE are such single points on r²SCAN+rVV10's structures, and not those methods' own minima or saddles. RPBE has no dispersion term, so can put a state that dispersion binds, as it does a large adsorbed molecule, far too high.", "search": "Paths were searched with the potential PET-MAD (PET-MAD-S 1.6, learned from r²SCAN without spin), with D3(BJ) added. From 10 choices of reacting atoms it relaxed 80 poses with the bonds half made, tried to climb from 16 of them to saddles, and drove the bonds from 10 other starts, and found 6 paths, repeats included. The choices were of these sorts: the two halves go to the two atoms of one dimer; the two halves go to neighbouring atoms of two dimers in one row; the two halves go to facing atoms of two dimer rows; the two halves go to opposite ends of two neighbouring dimers. One of the lowest paths was then tried in DFT. A lower path, or another reaction altogether, may exist. Any barrier between the gas and the path's start wasn't searched for in DFT.", "zero_point_terms": "They are harmonic, from the vibrations of 19 atoms at and around the reacting bonds, with all the others held. Each is for r²SCAN+rVV10's own states, and needn't suit a method whose value is between others."}, "known_errors": ["This sort of step missed our check against measurements. Against 3 measured activation energies of hydrides' and HCl's sticking on Si(001) and Ge(001), with zero-point terms added and the lowest of our mechanisms for each, r²SCAN+rVV10 was off by 0.33 eV on average (98% of their mean size), and too low in each. On the same structures the error was 0.26 eV (77%) in HSE06-D3(BJ), 0.21 eV (62%) in rev-vdW-DF2, 0.19 eV (57%) in RPBE. An apparent activation energy of sticking is only a rough measure of the saddle's energy from the gas.", "In 94 random steps of this kind, a second search with two to four times the tries found a path more than 0.1 eV lower, or one with no barrier, in 6, where barriers averaged 1.0 eV. Six slower ones hadn't ended, and neither search can find a mechanism that wasn't among its routes.", "On our structures, mostly of non-metals, VASP's single points repeated 133 of r²SCAN+rVV10's barriers to 0.008 eV on average (1% of their mean size), and 159 reaction energies to 0.012 eV (1%). A finer k-mesh moved such values by under 0.01 eV on average (under 1%), and by 0.17 eV at most.", "Energies are electronic ones, extrapolated to no smearing, with no zero-point, thermal or entropy terms and no spin–orbit coupling. They hold for this slab and coverage, and the slab's size wasn't varied for this case."], "reacting_bonds": {"site_and_mechanism": "the two halves go to the two atoms of one dimer", "bonds_to_form": ["In145–Ge12", "C146–Ge11"], "bonds_to_break": ["In145–C146"]}, "outcome": "No barrier was found along this path. DFT followed it downhill to the reacted state. It starts 0.37 eV below the reactants apart, with the gas's nearest atom 3.2 Å from one of the surface's.", "values": [{"quantity": "barrier from the path's start to its end", "definition": "No saddle was found, in r²SCAN+rVV10. The other methods didn't test that.", "eV": {"r²SCAN+rVV10": 0.0}}, {"quantity": "reaction energy", "definition": "The energy of the path's end less that of the reactants apart. It's negative where the step releases energy. The product is the minimum in which this path ends, and may not be the lowest.", "eV": {"r²SCAN+rVV10": -2.45, "HSE06-D3(BJ)": -2.57, "rev-vdW-DF2": -2.02, "RPBE": -1.18}, "agreement": "The slab's 3 methods with dispersion agree on the sign, and span 0.55 eV, or 22% of r²SCAN+rVV10's value. RPBE, without dispersion, has the same sign as r²SCAN+rVV10.", "zero_point_term_to_add_eV": {"r²SCAN+rVV10": 0.08}}, {"quantity": "reaction energy to the lowest product found", "definition": "The same equation's energy, to the lowest product of a separate search over sites and conformers, which a learned potential proposed and DFT relaxed. No path to that product was calculated. This case's series take this value. Its route or site, before it relaxed: the two halves go to the two atoms of one dimer. In it Ge11 is bonded to Ge23, Ge27, Ge12 and In145; Ge12 is bonded to C146, Ge24, Ge28 and Ge11; In145 is bonded to C154, C150, Ge11 and Ge7; C146 is bonded to H147, H148, H149 and Ge12. It's the lower of the two in r²SCAN+rVV10, but in HSE06-D3(BJ) the product of the plain reaction energy lies lower.", "eV": {"r²SCAN+rVV10": -2.51, "HSE06-D3(BJ)": -2.52, "rev-vdW-DF2": -2.05, "RPBE": -1.26}, "agreement": "The slab's 3 methods with dispersion agree on the sign, and span 0.47 eV, or 19% of r²SCAN+rVV10's value. RPBE, without dispersion, has the same sign as r²SCAN+rVV10."}], "states": {"about": "All of these are r²SCAN+rVV10's, unless a key names another method. An atom's number is its place in the cell, and a bonded neighbour is any atom within about 1.3 times the sum of the covalent radii, which at a saddle can be a mere contact. Energies count from the surface before the step, with any arriving gas far away. Bader's charges are left out where their basins were doubtful, and on a slab with covalent bonds between like atoms, where their signs can mislead. Löwdin's are on another scale, and are too positive by the electrons that their orbitals miss, as their mean shows. A slab's gap and edges are those of the whole thin slab at its k-points, surface states and underside included, so they aren't the material's own. Those points omit Γ, so they can overstate even the slab's gap, and serve only to compare states. Where a molecule has no bound empty level, its LUMO is a state of its box. The dipole is the whole cell's, and is positive where its positive end is on top.", "in_order": [{"state": "the surface before the step", "is": "a minimum", "bonded_neighbours_Å": {"Ge11": "Ge27 2.44, Ge23 2.44, Ge12 2.53", "Ge12": "Ge24 2.53, Ge28 2.53, Ge11 2.53"}, "loewdin_charges_e": {"Ge11": 0.2, "Ge12": -0.09, "mean of all atoms": 0.03}, "gap_eV": {"r²SCAN+rVV10": 0.72, "HSE06-D3(BJ)": 1.07}, "band_edges_from_the_vacuum_eV": {"r²SCAN+rVV10": {"highest_filled": -5.14, "lowest_empty": -4.41}, "HSE06-D3(BJ)": {"highest_filled": -5.23, "lowest_empty": -4.15}}, "dipole_e_Å": -0.1}, {"state": "the arriving gas", "is": "a molecule of InC₃H₉", "lengths_Å": {"In145–C146": 2.17}, "bonded_neighbours_Å": {"In145": "C154 2.17, C150 2.17, C146 2.17", "C146": "H148 1.09, H149 1.09, H147 1.09, In145 2.17"}, "loewdin_charges_e": {"In145": 1.01, "C146": -0.81, "mean of all atoms": 0.03}, "homo_lumo_gap_eV": {"r²SCAN+rVV10": 4.76, "HSE06-D3(BJ)": 5.4}}, {"state": "the path's start", "is": "no minimum, but the point from which DFT's free relaxation began, as the potential's search placed it", "energy_eV": -0.37, "lengths_Å": {"In145–Ge12": 4.17, "C146–Ge11": 3.64, "In145–C146": 2.18}}, {"state": "the path's end", "is": "a minimum", "energy_eV": -2.45, "lengths_Å": {"In145–Ge12": 2.61, "C146–Ge11": 1.97, "In145–C146": 4.85}, "bonded_neighbours_Å": {"Ge11": "C146 1.97, Ge27 2.46, Ge23 2.46, Ge12 2.52", "Ge12": "Ge24 2.47, Ge28 2.51, Ge11 2.52, In145 2.61", "In145": "C150 2.17, C154 2.17, Ge12 2.61", "C146": "H147 1.09, H148 1.09, H149 1.09, Ge11 1.97"}, "loewdin_charges_e": {"Ge11": 0.3, "Ge12": -0.11, "In145": 0.76, "C146": -0.67, "mean of all atoms": 0.03}, "gap_eV": {"r²SCAN+rVV10": 0.75, "HSE06-D3(BJ)": 1.11}, "dipole_e_Å": 0.28}]}, "structures": {"about": "Positions in Å of the reacting groups and the atoms that hold them, with the vacuum along +z. The slab is periodic in its plane, so two bonded atoms may be printed a cell apart. The minima and saddles are r²SCAN+rVV10's.", "the path's start": "Ge11 8.94 8.00 14.95; Ge12 11.34 8.00 15.78; Ge23 8.08 5.87 14.13; Ge24 11.90 6.13 14.16; Ge27 8.07 10.13 14.14; Ge28 11.90 9.87 14.16; In145 9.19 7.64 19.34; C146 7.35 8.02 18.23; H147 6.56 8.02 18.99; H148 7.33 8.99 17.74; H149 7.10 7.23 17.51; C150 10.06 9.28 20.46; H151 9.58 9.31 21.44; H152 11.13 9.13 20.62; H153 9.90 10.24 19.98; C154 9.84 5.60 19.67; H155 10.46 5.25 18.85; H156 10.41 5.52 20.60; H157 8.97 4.94 19.74", "the path's end": "Ge11 8.65 8.01 15.33; Ge12 11.17 7.97 15.45; Ge23 8.12 5.92 14.13; Ge24 11.90 6.05 14.09; Ge27 8.11 10.09 14.13; Ge28 11.88 9.92 14.04; In145 12.72 9.04 17.25; C146 7.97 8.02 17.18; H147 8.31 7.13 17.71; H148 8.32 8.91 17.70; H149 6.88 8.03 17.15; C150 11.99 10.79 18.30; H151 12.11 10.64 19.37; H152 12.58 11.66 18.01; H153 10.94 10.99 18.08; C154 14.75 8.29 17.41; H155 14.90 7.52 16.64; H156 15.45 9.12 17.27; H157 14.91 7.85 18.39"}, "run_times": ["relaxations with the learned potential PET-MAD and D3(BJ) (144 atoms): 27 s on 8 vCPUs (AMD EPYC).", "r²SCAN+rVV10 relaxation in our DFT code, with the learned potential PET-MAD choosing the steps, 8 runs (144 to 157 atoms): 70 to 2,110 s each on 16 vCPUs (AMD EPYC, Intel Xeon).", "r²SCAN+rVV10 single point in our DFT code, with a search for lower electronic states, 10 runs (144 to 157 atoms): 153 to 1,360 s each on 16 vCPUs (AMD EPYC, Intel Xeon, Intel Xeon 6975P-C).", "search for the step's paths with the learned potential PET-MAD and D3(BJ) (157 atoms): 4,727 s on 16 vCPUs (AMD EPYC).", "r²SCAN+rVV10 relaxation of a molecule in our DFT code, with the learned potential PET-MAD choosing the steps (13 atoms): 17 s on 8 vCPUs (AMD EPYC).", "r²SCAN+rVV10 single point of a molecule in our DFT code, with a search for lower electronic states (13 atoms): 26 s on 8 vCPUs (AMD EPYC).", "r²SCAN+rVV10 search for saddles and their ends in our DFT code, with the learned potential PET-MAD choosing the steps (157 atoms): 3,062 s on 16 vCPUs (Intel Xeon).", "rev-vdW-DF2 single point of a molecule in our DFT code, with a search for lower electronic states (13 atoms): 21 s on 8 vCPUs (AMD EPYC).", "RPBE single point of a molecule in our DFT code, with a search for lower electronic states (13 atoms): 12 s on 8 vCPUs (AMD EPYC).", "HSE06-D3(BJ) single point of a molecule in our DFT code, with a search for lower electronic states (13 atoms): 28 s on 8 vCPUs (AMD EPYC).", "rev-vdW-DF2 single point in our DFT code, with a search for lower electronic states, 3 runs (144 to 157 atoms): 159 to 1,271 s each on 16 vCPUs (AMD EPYC, Intel Xeon).", "RPBE single point in our DFT code, with a search for lower electronic states, 3 runs (144 to 157 atoms): 130 to 200 s each on 16 vCPUs (AMD EPYC).", "HSE06-D3(BJ) single point in our DFT code, with a search for lower electronic states (144 atoms): 44 s on one H200.", "a run of our DFT code that needed more memory (157 atoms): 1,217 s on 16 vCPUs (Intel Xeon).", "HSE06-D3(BJ) single point in our DFT code, with a search for lower electronic states, 2 runs (157 atoms): 43 to 44 s each on one H100.", "r²SCAN+rVV10 force constants by finite differences in our DFT code, 2 runs (144 to 157 atoms): 1,263 to 3,601 s each on 16 vCPUs (AMD EPYC).", "r²SCAN+rVV10 force constants by finite differences in our DFT code (13 atoms): 400 s on 8 vCPUs (AMD EPYC).", "search for the lowest product with the learned potential PET-MAD and D3(BJ) (157 atoms): 612 s on 16 vCPUs (AMD EPYC)."]}